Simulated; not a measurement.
{"material": "amorphous SiO₂/largely crystalline HfO₂ with an oxide layer of 75% Gd and 25% Ge", "family": "dipole layers between amorphous silica and largely crystalline hafnia", "design": {"dopant": "Ge", "codopant": "Gd", "share": 75}, "added_cations_1e14_per_cm2": {"Gd": 5.44, "Ge": 1.81}, "method": "Learned potentials made this structure. NEP89 quenched the two films, and PET-MAD relaxed them, and then, with every mass set to 25 u, melted the middle of the stack at 5000 K, held it at 3200 K for 4.5 ps, cooled it to 1400 K in 9 ps and then to 100 K, and relaxed it. r²SCAN in VASP at 420 eV (PAW, Γ point, dipole correction) then relaxed it for up to 12 steps, towards 0.12 eV/Å. Atoms tagged 0 stayed where the potentials put them, and those tagged 2 moved as one body. A threshold shift is the vacuum step of a blank, which is the same stack with a layer of HfO₂, less this stack's. The learned potential is poor for open 4f shells, so it melted Y in place of Gd, and only the DFT relaxation tells the two apart. There Gd is trivalent, with its 4f electrons held in the core, so their levels are left out of the gap. Our DFT code has no PAW file of Eu, Gd or Yb with 4f in the core, so VASP calculated these cells. The undoped ones are our DFT code's.", "check_against_measurements": "This method missed its check: for six elements, differences between mean shifts were 0.32 V off, where 0.25 was allowed and predicting no change gives 0.44. That supports a large change's direction, and not its size. The other quantities are unchecked. Measured with Gd alone, in other stacks: about −0.35 V from a cap of unknown dose, though +0.11 V without the gate's silicon overlayer (Caraveo-Frescas et al., Applied Physics Letters, 2012). No measured shift was compared for Ge.", "limits": "There is no silicon channel, gate metal or fixed charge, and the layer was put at the interface by hand. The potentials have no explicit long-range electrostatics. PET-MAD's energies favour large dipoles more than r²SCAN's do, so it probably exaggerates differences between layers. The slab's free faces can set its gap. The melt's height is fixed by an assumed volume for each oxide, which the added thickness mostly repeats.", "note": "This is one small glass. Its step scatters from glass to glass by 0.6 to 1.2 V, depending on the layer, so only the mean of many is a prediction. A state's shares are of its weight inside VASP's PAW spheres, and another division would give other shares.", "zero_of_the_shifts": "The blank only adds HfO₂ to HfO₂, which should shift nothing, yet its vacuum step lies 0.26 ± 0.05 V from that of the stack with no layer, for an unknown cause. So the zero of these shifts is unsure by about that much, and those from the blank were mostly more negative than the measured ones.", "threshold_shift_of_all_cells_V": {"mean": -0.382, "standard_error": 0.074, "cells": 127, "mean_from_the_stack_with_no_layer": -0.122}, "r2SCAN": {"vacuum_step_hafnia_less_silica_eV": -0.028, "slab_gap_eV": 4.126, "highest_filled_state_shares": {"O": 0.94, "Si": 0.0, "Hf": 0.05, "Gd": 0.01, "Ge": 0.0}, "lowest_empty_state_shares": {"O": 0.34, "Si": 0.15, "Hf": 0.05, "Gd": 0.43, "Ge": 0.02}, "threshold_shift_V": -1.389, "largest_force_left_eV_per_angstrom": 0.07, "dopants": {"Gd": {"effective_coordination_number": 5.36, "oxygen_bond_angstrom": 2.294, "share_of_its_oxygens_on_Si": 0.37, "share_of_its_oxygens_on_Hf": 0.67}, "Ge": {"effective_coordination_number": 3.92, "oxygen_bond_angstrom": 1.758, "share_of_its_oxygens_on_Si": 0.25, "share_of_its_oxygens_on_Hf": 0.5}}, "Si_O_Si_bridges": 43, "oxygens_on_one_Si": 10, "O_O_bonds": 0}, "structure_from_the_learned_potentials": {"cell_angstrom": [10.5, 10.5, 29.0], "elements": "O O O O O O Si O O O O O Si Si O O Si O O Si O O Si Si O O O Si O Si Si O O O O O Si O O O Si O O Si Si Si O Si Si Si Si Si O O Si Si O O O O O Si O O Si O O O O O O O Hf O Hf Hf O Hf Hf Hf O Hf O O O O O O O Hf Hf O Hf Hf O O O O Hf O O O Hf O O O O Hf O O O O O Hf O O O Hf Hf Hf O Hf O O O Hf Hf O O O O O O O O O O Hf Hf O O O Hf O O O Gd O Gd O Gd Gd Gd O Ge O O O O O Gd O Ge O O", "tags": "110111010000111101000011111101010110011010100010111110011111100110000001211121212222122121212111212211212112111221112111122221221122122221211122111111111111111111111", "positions_angstrom": [[8.858, 4.362, 11.035], [5.041, 4.701, 16.449], [5.738, 10.232, 6.183], [4.645, 6.189, 13.546], [4.59, 1.98, 10.119], [0.816, 5.249, 15.568], [6.43, 6.566, 7.412], [4.257, 4.776, 10.157], [1.25, 0.537, 7.296], [0.655, 1.933, 5.176], [3.642, 8.702, 6.622], [6.142, 5.999, 8.933], [4.643, 2.635, 13.738], [4.838, 6.286, 9.805], [10.069, 1.282, 8.962], [2.78, 3.651, 17.371], [0.728, 7.141, 7.812], [2.245, 2.061, 9.26], [9.621, 7.134, 5.266], [8.644, 1.46, 8.151], [10.139, 5.967, 7.57], [3.02, 0.403, 5.503], [4.849, 3.412, 10.86], [9.28, 0.639, 12.392], [8.519, 9.672, 12.296], [8.386, 1.779, 11.639], [1.069, 7.108, 9.456], [1.251, 7.118, 11.085], [0.461, 9.756, 5.071], [4.261, 7.283, 12.423], [0.999, 1.764, 8.333], [5.213, 7.085, 11.146], [2.16, 6.698, 7.16], [2.756, 10.437, 10.486], [6.435, 3.525, 11.087], [4.944, 6.432, 6.697], [1.363, 0.512, 5.68], [7.889, 2.531, 9.151], [9.459, 0.973, 13.955], [7.773, 0.113, 7.925], [3.469, 1.011, 9.46], [8.379, 9.39, 5.754], [8.78, 5.28, 13.595], [7.14, 9.61, 6.811], [4.124, 10.233, 6.561], [3.674, 7.267, 7.332], [6.104, 3.116, 14.25], [10.28, 2.947, 6.161], [1.564, 10.173, 11.613], [8.52, 8.168, 12.927], [4.104, 3.359, 16.472], [7.945, 3.039, 10.71], [8.483, 7.055, 11.722], [0.056, 8.493, 7.217], [9.87, 8.713, 5.764], [3.706, 10.097, 13.723], [0.239, 0.595, 11.615], [1.01, 8.663, 11.474], [4.148, 3.322, 12.346], [9.815, 7.971, 13.897], [8.428, 5.712, 16.281], [9.252, 5.818, 6.214], [8.962, 2.128, 6.699], [4.323, 8.841, 12.877], [9.198, 5.602, 12.066], [9.746, 4.379, 5.57], [3.961, 7.389, 8.927], [6.796, 8.162, 7.475], [7.65, 5.815, 6.619], [4.055, 0.388, 8.054], [0.745, 3.134, 7.476], [2.243, 10.396, 13.076], [5.192, 6.714, 22.399], [1.761, 4.237, 19.833], [5.304, 0.667, 18.544], [8.7, 5.71, 18.516], [5.191, 2.83, 23.872], [6.869, 8.475, 19.82], [3.441, 4.126, 23.502], [1.579, 0.403, 18.52], [1.692, 2.83, 23.875], [6.943, 9.377, 23.5], [10.442, 0.347, 22.114], [6.942, 2.876, 21.918], [4.976, 9.512, 19.718], [5.194, 8.082, 23.87], [5.191, 0.022, 23.924], [3.392, 1.334, 18.602], [3.44, 2.875, 21.918], [9.942, 6.81, 15.631], [3.442, 9.376, 23.5], [8.694, 9.484, 20.059], [6.939, 4.126, 23.502], [10.464, 3.221, 19.895], [3.591, 6.671, 18.366], [1.603, 6.966, 20.145], [3.442, 0.348, 22.11], [7.076, 7.092, 18.424], [8.69, 6.712, 22.4], [10.445, 8.126, 21.914], [10.279, 4.318, 18.072], [8.632, 1.758, 20.262], [10.442, 9.374, 23.501], [1.629, 1.721, 20.317], [3.443, 5.598, 22.113], [4.543, 1.01, 13.654], [1.676, 9.476, 19.986], [1.691, 6.712, 22.398], [10.496, 1.812, 18.486], [3.552, 9.659, 15.251], [10.333, 6.974, 17.941], [8.692, 8.081, 23.871], [8.691, 0.023, 23.929], [6.939, 3.229, 19.78], [5.307, 1.767, 20.247], [4.948, 1.988, 16.692], [10.443, 2.874, 21.92], [8.696, 0.505, 18.638], [10.425, 8.305, 19.716], [3.332, 2.991, 19.816], [6.953, 9.904, 18.261], [5.193, 1.463, 22.4], [3.443, 8.125, 21.916], [1.691, 5.272, 23.925], [5.191, 5.272, 23.927], [5.449, 5.883, 18.21], [1.692, 1.462, 22.402], [8.693, 2.831, 23.875], [8.856, 6.936, 20.226], [4.941, 4.221, 19.471], [8.688, 5.272, 23.928], [6.94, 5.598, 22.112], [0.988, 8.358, 15.822], [6.945, 8.126, 21.915], [1.691, 8.08, 23.869], [6.944, 0.35, 22.112], [1.693, 0.021, 23.928], [3.355, 8.158, 19.75], [10.441, 4.126, 23.504], [2.896, 9.183, 17.816], [5.246, 7.008, 20.247], [8.668, 8.525, 16.2], [8.694, 1.463, 22.403], [10.439, 5.598, 22.114], [3.085, 6.844, 15.817], [1.284, 0.931, 16.454], [6.972, 1.605, 15.744], [10.327, 9.768, 18.154], [0.2, 2.786, 16.503], [8.707, 4.296, 20.092], [1.678, 5.639, 18.087], [6.683, 5.559, 14.752], [10.188, 10.119, 15.585], [7.055, 4.552, 18.241], [2.692, 8.482, 16.22], [3.545, 3.306, 14.838], [2.698, 6.801, 11.942], [8.949, 1.287, 16.57], [7.221, 7.814, 13.92], [6.997, 1.874, 18.253], [2.652, 5.474, 14.343], [5.96, 7.184, 16.142], [6.999, 8.496, 15.648], [0.32, 5.974, 11.803], [6.462, 10.117, 15.457]]}, "structure_after_r2SCAN": {"cell_angstrom": [10.5, 10.5, 29.0], "elements": "O O O O O O Si O O O O O Si Si O O Si O O Si O O Si Si O O O Si O Si Si O O O O O Si O O O Si O O Si Si Si O Si Si Si Si Si O O Si Si O O O O O Si O O Si O O O O O O O Hf O Hf Hf O Hf Hf Hf O Hf O O O O O O O Hf Hf O Hf Hf O O O O Hf O O O Hf O O O O Hf O O O O O Hf O O O Hf Hf Hf O Hf O O O Hf Hf O O O O O O O O O O Hf Hf O O O Hf O O O Gd O Gd O Gd Gd Gd O Ge O O O O O Gd O Ge O O", "tags": "110111010000111101000011111101010110011010100010111110011111100110000001211121212222122121212111212211212112111221112111122221221122122221211122111111111111111111111", "positions_angstrom": [[8.868, 4.452, 10.774], [5.042, 4.791, 16.251], [5.738, 10.232, 6.183], [4.608, 6.274, 13.455], [4.618, 2.011, 10.039], [0.724, 5.308, 15.311], [6.43, 6.566, 7.412], [4.206, 4.806, 10.061], [1.25, 0.537, 7.296], [0.655, 1.933, 5.176], [3.642, 8.702, 6.622], [6.142, 5.999, 8.933], [4.576, 2.716, 13.586], [4.836, 6.297, 9.788], [10.063, 1.292, 8.956], [2.799, 3.742, 17.212], [0.728, 7.141, 7.812], [2.246, 2.066, 9.249], [9.621, 7.134, 5.266], [8.644, 1.46, 8.151], [10.139, 5.967, 7.57], [3.02, 0.403, 5.503], [4.83, 3.458, 10.757], [9.262, 0.735, 12.238], [8.553, 9.75, 12.122], [8.389, 1.87, 11.469], [1.055, 7.135, 9.428], [1.24, 7.168, 11.048], [0.461, 9.756, 5.071], [4.274, 7.371, 12.34], [0.999, 1.764, 8.333], [5.256, 7.11, 11.097], [2.16, 6.698, 7.16], [2.775, 10.461, 10.475], [6.415, 3.614, 10.98], [4.944, 6.432, 6.697], [1.363, 0.512, 5.68], [7.842, 2.573, 9.04], [9.37, 1.122, 13.791], [7.773, 0.113, 7.925], [3.481, 1.026, 9.448], [8.379, 9.39, 5.754], [8.615, 5.254, 13.31], [7.14, 9.61, 6.811], [4.124, 10.233, 6.561], [3.674, 7.267, 7.332], [6.044, 3.221, 14.018], [10.28, 2.947, 6.161], [1.552, 10.216, 11.572], [8.535, 8.227, 12.727], [4.1, 3.466, 16.276], [7.92, 3.134, 10.574], [8.553, 7.141, 11.489], [0.056, 8.493, 7.217], [9.87, 8.713, 5.764], [3.715, 10.16, 13.614], [0.262, 0.683, 11.535], [0.982, 8.716, 11.404], [4.057, 3.388, 12.196], [9.818, 7.987, 13.697], [8.429, 5.844, 16.055], [9.252, 5.818, 6.214], [8.962, 2.128, 6.699], [4.313, 8.947, 12.693], [9.171, 5.652, 11.866], [9.746, 4.379, 5.57], [3.961, 7.389, 8.927], [6.796, 8.162, 7.475], [7.65, 5.815, 6.619], [4.055, 0.388, 8.054], [0.745, 3.134, 7.476], [2.2, 10.416, 13.049], [5.183, 6.872, 22.093], [1.751, 4.372, 19.588], [5.307, 0.813, 18.276], [8.687, 5.841, 18.286], [5.182, 2.988, 23.566], [6.857, 8.632, 19.53], [3.432, 4.284, 23.196], [1.571, 0.556, 18.266], [1.683, 2.989, 23.569], [6.934, 9.536, 23.194], [10.433, 0.506, 21.808], [6.932, 3.035, 21.612], [4.976, 9.648, 19.421], [5.185, 8.241, 23.564], [5.182, 0.181, 23.618], [3.396, 1.422, 18.359], [3.43, 3.034, 21.612], [9.95, 6.955, 15.505], [3.432, 9.535, 23.194], [8.685, 9.63, 19.757], [6.93, 4.285, 23.196], [10.453, 3.365, 19.618], [3.623, 6.857, 18.107], [1.598, 7.125, 19.846], [3.432, 0.507, 21.804], [7.086, 7.232, 18.177], [8.68, 6.871, 22.094], [10.436, 8.285, 21.608], [10.261, 4.467, 17.837], [8.623, 1.906, 19.976], [10.433, 9.532, 23.195], [1.623, 1.875, 20.022], [3.434, 5.757, 21.807], [4.49, 1.095, 13.489], [1.65, 9.634, 19.729], [1.682, 6.871, 22.092], [10.489, 1.946, 18.226], [3.652, 9.651, 15.118], [10.314, 7.122, 17.666], [8.683, 8.24, 23.565], [8.682, 0.182, 23.623], [6.932, 3.363, 19.502], [5.312, 1.912, 19.958], [4.941, 2.085, 16.443], [10.433, 3.032, 21.614], [8.689, 0.657, 18.367], [10.418, 8.466, 19.439], [3.318, 3.126, 19.518], [6.951, 10.055, 17.968], [5.184, 1.622, 22.094], [3.434, 8.284, 21.61], [1.682, 5.43, 23.619], [5.182, 5.431, 23.621], [5.452, 6.035, 17.972], [1.682, 1.621, 22.096], [8.684, 2.99, 23.569], [8.873, 7.087, 19.949], [4.927, 4.352, 19.199], [8.679, 5.43, 23.622], [6.931, 5.757, 21.806], [1.03, 8.444, 15.565], [6.936, 8.285, 21.609], [1.682, 8.239, 23.563], [6.935, 0.509, 21.806], [1.683, 0.18, 23.622], [3.351, 8.328, 19.483], [10.431, 4.285, 23.198], [2.843, 9.278, 17.594], [5.252, 7.157, 19.964], [8.656, 8.648, 15.954], [8.684, 1.622, 22.097], [10.43, 5.757, 21.808], [2.995, 6.808, 15.638], [1.318, 1.095, 16.21], [6.999, 1.681, 15.444], [10.331, 9.915, 17.869], [0.174, 2.961, 16.226], [8.694, 4.433, 19.831], [1.708, 5.783, 17.856], [6.652, 5.61, 14.554], [10.24, 10.244, 15.377], [7.047, 4.708, 18.002], [2.722, 8.48, 16.038], [3.482, 3.392, 14.667], [2.706, 6.878, 11.844], [8.956, 1.404, 16.342], [7.212, 7.889, 13.675], [7.002, 2.02, 17.971], [2.522, 5.508, 14.05], [5.923, 7.299, 15.933], [6.983, 8.587, 15.411], [0.336, 5.989, 11.751], [6.446, 10.197, 15.115]]}, "run_times": ["melt and quench of 2 cells with the learned potential PET-MAD, 64 runs (165 atoms): 3,140 to 6,475 s each on 4 vCPUs (AMD EPYC, Intel Xeon).", "r²SCAN relaxation in VASP, 128 runs (165 atoms): 1,196 to 7,557 s each on 16 vCPUs (AMD EPYC, Intel Xeon).", "HSE06 single point in VASP, 4 runs (165 atoms): 1,632 to 2,377 s each on 16 vCPUs (AMD EPYC)."]}